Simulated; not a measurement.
{"molecule": "BHMe2", "what": "The cross section and rate for the ionisation of dimethylborane by electrons, with its polarisability, in the gas", "formula": "C2H7B", "ligands": {"Me": "methyl"}, "about": "Each species is calculated as one molecule in vacuum, in its lowest form found. Molecules are chosen to fill series, and some have never been made.", "series": ["The ions of MHMe2, in the gas", "The ions of BMe2X, in the gas", "The ions of BHX2, in the gas", "The ions of BH₃₋ₙMeₙ, in the gas", "The ions of BHMeₙ, in the gas"], "method": {"structure": "The lowest form found of the neutral, a singlet, from starts that the learned potential OrbMol-v2 proposed. It was relaxed in ωB97X-D3(BJ), in PySCF.", "cross_section": "The binary-encounter-Bethe (BEB) model of Kim and Rudd (Phys. Rev. A 50, 3954), a formula with no fitted constant, on the binding and kinetic energies of Hartree–Fock orbitals from PySCF 2.15.1. Those are in def2-TZVP. The level with the largest share (100%) of the orbital that ωB97X-D3(BJ)'s ion lacks is moved to ωB97M-V's vertical ionisation energy, as is any that lies above that, and the others keep Hartree–Fock's energies, which are often too deep. The rates depend strongly on those levels, so they're rougher than the peak. It's the total over all the ions that a collision gives, but leaves out excitation followed by autoionisation. Orbitals of like energies are listed together.", "on_G₀W₀'s_levels": "The same sum, on ωB97X-D3(BJ)'s orbitals in that basis, with their binding energies from PySCF's G₀W₀ (density-fitted, by analytic continuation), and with no level moved. Each estimates a band of the photoelectron spectrum, without spin–orbit coupling, though beyond about 20 eV a real band often breaks up into satellites. Levels that DFT puts deeper than 40 eV only keep DFT's energies, and are marked so. A level's make-up is Löwdin's, in the free atoms' orbitals.", "dipole_and_polarisability": "ωB97M-V without its VV10 term, in PySCF, with all electrons in x2c-TZVPPall and diffuse functions. The polarisability is the electronic part alone, from the dipole in small static fields."}, "checks_against_measurements": ["On 13 measured peak cross sections of main-group molecules (etchants, CO2 and halides of Si, Ga, Ge and Sn), BEB on Hartree–Fock's levels is off by a mean of 1.54 Å² (20.6%), and it misses the limits that were set beforehand (20% in values, 50% in their differences, and 85% of those with the right sign). Its mean signed error is -9.8%, and its largest is 3.71 Å². Its differences between related molecules are 38% off, and 10 of the 11 that are clearly not zero have the right sign. On those 13, BEB on G₀W₀'s levels is off by 22.7%, and misses the limits too. On 7 more (alcohols, oxides of nitrogen and C2H2), which are too few to judge, the two are off by 12.5% and 20.6%, or 16.1% and 19.5% with a rough value for SiMe4.", "The rates, and the cross sections away from the peak, aren't checked.", "On 240 measured photoelectron bands up to 20 eV, of 50 small closed-shell molecules with no metal (matched in order), G₀W₀ is off by a mean of 0.24 eV (1.6%) and at most 1.0 eV, which passes the limit of 3% that was set beforehand. On 58 measured first bands of closed shells, many with heavy atoms, G₀W₀ is off by a mean of 0.15 eV (1.3%) and at most 0.5 eV, which passes the limit of 3% that was set beforehand. Radicals' aren't checked.", "On 16 measured polarisabilities (of hydrides, halides, three metallocenes and OsO4), ωB97M-V is off by a mean of 0.31 Å³ (3.6%), which passes the limit of 6% that was set beforehand, as do its trends. It had no case like this one, so this counts as unchecked."], "vertical_ionisation_energy_eV": {"ωB97M-V": 11.26, "PBE0-D3(BJ)": 11.03, "r²SCAN-D4": 10.83, "B2GP-PLYP-D3(BJ)": 11.3, "CCSD(T)": 11.5}, "Hartree–Fock_orbitals_[binding_eV,kinetic_eV,electrons]": [[12.1, 26.0, 2, "moved to the ionisation energy"], [12.3, 32.4, 2], [14.4, 25.7, 2], [14.7, 26.4, 2], [15.0, 24.2, 2], [15.7, 24.5, 2], [17.3, 27.1, 2], [25.1, 34.0, 2], [26.2, 32.6, 2], [206.5, 296.7, 2], [304.5, 435.8, 4]], "BEB_cross_section_Å²": {"12 eV": 0.0815, "15 eV": 0.688, "20 eV": 2.65, "30 eV": 5.5, "50 eV": 7.78, "70 eV": 8.23, "100 eV": 7.95, "200 eV": 6.22, "500 eV": 3.6, "1000 eV": 2.17}, "its_peak": {"eV": 72, "Å²": 8.23}, "BEB_rate_coefficient_for_Maxwellian_electrons_m³_per_s": {"kT = 2 eV": {"value": 1.1e-16, "with_the_methods'_highest_and_lowest_ionisation_energies": [9.8e-17, 1.2e-16]}, "kT = 3 eV": {"value": 1.1e-15, "with_the_methods'_highest_and_lowest_ionisation_energies": [1.1e-15, 1.2e-15]}, "kT = 5 eV": {"value": 9e-15, "with_the_methods'_highest_and_lowest_ionisation_energies": [8.7e-15, 9.5e-15]}, "kT = 10 eV": {"value": 5.3e-14, "with_the_methods'_highest_and_lowest_ionisation_energies": [5.2e-14, 5.5e-14]}}, "on_G₀W₀'s_levels": {"G₀W₀_levels_[binding_eV,kinetic_eV,electrons,make-up]": [[11.7, 26.5, 2, "44% H 1s, 27% C 2p"], [11.7, 33.1, 2, "63% C 2p"], [13.9, 26.7, 4, "58% C 2p, 37% H 1s"], [14.5, 24.5, 2, "57% C 2p, 33% H 1s"], [14.9, 25.0, 2, "58% C 2p, 29% H 1s"], [16.2, 27.8, 2, "37% C 2p, 29% H 1s"], [22.3, 34.8, 2, "50% C 2s, 34% H 1s"], [23.2, 33.2, 2, "49% C 2s, 34% H 1s"], [186.2, 296.2, 2, "99% B 1s", "DFT's"], [278.7, 435.4, 4, "99% C 1s", "DFT's"]], "BEB_cross_section_Å²": {"12 eV": 0.0632, "15 eV": 0.817, "20 eV": 2.99, "30 eV": 6.05, "50 eV": 8.4, "70 eV": 8.82, "100 eV": 8.49, "200 eV": 6.6, "500 eV": 3.8, "1000 eV": 2.29}, "its_peak": {"eV": 71, "Å²": 8.82}, "BEB_rate_coefficient_for_Maxwellian_electrons_m³_per_s": {"kT = 2 eV": 1.2e-16, "kT = 3 eV": 1.3e-15, "kT = 5 eV": 1e-14, "kT = 10 eV": 5.8e-14}, "agreement": "Its first level, at 11.65 eV, is 4% above ωB97M-V's vertical ionisation energy. Its peak is 7% above that on Hartree–Fock's levels, and its rate at kT = 3 eV is 12% above theirs."}, "in_ωB97M-V": {"dipole_moment_D": 0.42, "mean_polarisability_Å³": 6.25}, "atoms_in_ωB97X-D3(BJ)_Å": "B 0.000 0.000 0.000; H 0.676 -0.490 -0.868; C 0.038 -0.640 1.429; H 0.960 -0.263 1.898; H 0.139 -1.729 1.419; H -0.791 -0.349 2.079; C -0.878 1.248 -0.351; H -1.773 0.848 -0.852; H -1.227 1.815 0.516; H -0.414 1.923 -1.074", "run_times": ["ωB97X-D3(BJ) relaxations of a neutral species, with its vibrations, and its single points in four functionals and with spin–orbit coupling, and its ions at that structure, its Hartree–Fock orbitals and its dipole in small fields, in PySCF (10 atoms): 233 s on 4 vCPUs (AMD EPYC).", "ωB97X-D3(BJ) single points of a neutral and its cation, with the neutral's Hartree–Fock orbitals and G0W0 levels, in PySCF (10 atoms): 17 s on 4 vCPUs (AMD EPYC)."]}